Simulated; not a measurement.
{"formula": "C13H10N2O3", "space_group": "P-1", "property": "Bader charges", "method": {"name": "r²SCAN+rVV10, with Bader's analysis of the density", "program": "our DFT code", "known_error": "In our tests on over 100 crystals, our DFT code's and VASP's mean charges of an element differed by 0.01 e in the median, and by about 0.3 e at most, in perchlorates, where our DFT code's match a calculation with all the electrons."}, "notes": ["Sites are numbered by element in the order of the structure's list, and are given only where an element's atoms differ by 0.05 e or more.", "A Bader charge is not an oxidation state: in a salt it's usually smaller, and in an alloy it also counts how the atoms share the space.", "Our own script averages the atoms' charges, and gives any maximum of the density on a bond between two like atoms of a non-metal or metalloid to those atoms."], "caution": "The crystal's structure or ground state is in some doubt; see the notes after the results.", "values": {"mean_charges_e": {"C": 0.36, "H": 0.15, "O": -1.18, "N": -1.3}, "charges_of_unlike_sites_e": {"C1": -0.02, "C2": 0.91, "C3": 0.44, "C4": 0.01, "C5": 0.03, "C6": 0.1, "C7": 0.39, "C8": 0.45, "C9": -0.01, "C10": 1.57, "C11": -0.03, "C12": 0.42, "C13": 0.42, "H1": 0.14, "H2": 0.15, "H3": 0.08, "H4": 0.1, "H5": 0.48, "H6": 0.07, "H7": 0.17, "H8": 0.12, "H9": 0.07, "H10": 0.09, "O1": -1.15, "O2": -1.16, "O3": -1.24}, "mean_basin_volumes_Å3": {"C": 9.9, "H": 5.5, "O": 15.2, "N": 17.2}}, "structure": {"cell": {"a": 5.132, "b": 9.298, "c": 11.124, "alpha": 92.47, "beta": 92.69, "gamma": 94.84}, "sites": [["C", "2i", 0.0077, 0.2569, 0.0685], ["C", "2i", 0.0259, 0.0992, 0.6869], ["C", "2i", 0.0231, 0.2127, 0.9492], ["C", "2i", 0.1959, 0.6507, 0.9268], ["C", "2i", 0.1895, 0.1171, 0.8981], ["C", "2i", 0.1977, 0.0649, 0.7819], ["C", "2i", 0.2268, 0.4475, 0.6222], ["C", "2i", 0.2907, 0.6431, 0.043], ["C", "2i", 0.3754, 0.4568, 0.3135], ["C", "2i", 0.3985, 0.962, 0.7546], ["C", "2i", 0.4531, 0.4134, 0.6777], ["C", "2i", 0.4341, 0.2016, 0.3949], ["C", "2i", 0.4916, 0.6468, 0.6348], ["H", "2i", 0.0444, 0.387, 0.5942], ["H", "2i", 0.1325, 0.2218, 0.1404], ["H", "2i", 0.1778, 0.4428, 0.2752], ["H", "2i", 0.2675, 0.5974, 0.8483], ["H", "2i", 0.2441, 0.9216, 0.5795], ["H", "2i", 0.2408, 0.1686, 0.353], ["H", "2i", 0.3306, 0.0784, 0.9623], ["H", "2i", 0.4439, 0.5864, 0.0841], ["H", "2i", 0.422, 0.195, 0.4923], ["H", "2i", 0.4961, 0.3085, 0.7071], ["O", "2i", 0.1616, 0.7245, 0.1196], ["O", "2i", 0.247, 0.5896, 0.5954], ["O", "2i", 0.433, 0.0632, 0.1686], ["N", "2i", 0.103, 0.8795, 0.398], ["N", "2i", 0.3819, 0.8994, 0.6428]], "relaxed_in": "r²SCAN+rVV10", "starting_structure": "a measured one from the Crystallography Open Database"}, "ground_state": {"method": "r²SCAN+rVV10", "program": "our DFT code", "energy_above_hull_meV_per_atom": 308, "magnetic_order": "none"}, "notes_on_the_results": {"notes": ["The remaining notes are on the crystal's structure and ground state.", "Its volume ends 8% smaller than in the measured structure from which it began. The calculation leaves out thermal and zero-point expansion.", "In our tests on crystals of molecules, so narrow a gap in r²SCAN+rVV10 was typically 25 to 40% narrower than HSE06's, which may itself be too narrow."]}, "run_times": {"this_property": ["Our DFT code, r²SCAN+rVV10 single point with Bader charges (56 atoms, 80 k-points): 25 s on 16 vCPUs (AMD EPYC)."]}}